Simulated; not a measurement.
{"title": "HF adding across the Si–N back bond (to *NH) of (*N)₂(*NH)SiCl, on β-Si₃N₄(0001) with 6.0 NH₂ and 6.0 NH per nm²", "sort": "addition across a back bond", "process": "chemical etching, by neutral molecules or atoms in a vacuum, with no ions, light or solvent", "equation": "(*N)₂(*NH)SiCl + HF(g) → (*N)₂SiClF···*NH₂", "notation": "A star marks an atom that is bound to the rest of the solid, a dot a dangling bond, and (g) one molecule or atom in the gas.", "surface": "β-Si₃N₄(0001) with 6.0 NH₂ and 6.0 NH per nm². On the reacting Si atom, Cl took the place of NH₂.", "molecules": ["HF, hydrogen fluoride"], "series": [{"series": "A molecule breaks one of a surface atom's bonds (the proton's relay: none; the surface: β-Si₃N₄(0001) with 6.0 NH₂ and 6.0 NH per nm²; the site: 1; the bond: to *NH (a back bond); the atom's end groups: Cl; the atom's bonds to the solid: 3)", "what_changes": "the etchant", "here": "HF"}, {"series": "A molecule breaks one of a surface atom's bonds (the etchant: HF; the surface: β-Si₃N₄(0001) with 6.0 NH₂ and 6.0 NH per nm²; the site: 1; the bond: to *NH (a back bond); the atom's end groups: Cl; the atom's bonds to the solid: 3)", "what_changes": "the proton's relay", "here": "none"}, {"series": "A molecule breaks one of a surface atom's bonds (the etchant: HF; the proton's relay: none; the surface: β-Si₃N₄(0001) with 6.0 NH₂ and 6.0 NH per nm²; the site: 1; the atom's end groups: Cl; the atom's bonds to the solid: 3; the kind of bond: one to the solid)", "what_changes": "the bond", "here": "to *NH (a back bond)"}, {"series": "A molecule breaks one of a surface atom's bonds (the etchant: HF; the proton's relay: none; the surface: β-Si₃N₄(0001) with 6.0 NH₂ and 6.0 NH per nm²; the site: 1; the bond: to *NH (a back bond); the atom's bonds to the solid: 3)", "what_changes": "the atom's end groups", "here": "Cl"}, {"series": "A molecule breaks one of a surface atom's bonds (the etchant: HF; the proton's relay: none; the atom's end groups: Cl; the atom's bonds to the solid: 3; the kind of bond: one to the solid)", "what_changes": "the surface and its site, and where an atom has unlike bonds the one that breaks", "here": "β-Si₃N₄(0001) with 6.0 NH₂ and 6.0 NH per nm²; site 1; (*N)₂(*NH)SiCl; bond to *NH (a back bond)"}, {"series": "A molecule breaks one of a surface atom's bonds (the etchant: HF; the proton's relay: none; the surface: β-Si₃N₄(0001) with 6.0 NH₂ and 6.0 NH per nm²; the site: 1; the atom's end groups at first: Cl; the kind of bond: one to the solid; the earlier steps' gas: HCl)", "what_changes": "the number of earlier steps on that atom, and where an atom has unlike bonds the one that breaks", "here": "0, (*N)₂(*NH)SiCl, bond to *NH (a back bond)"}], "method": {"slab": "The slab was cut from the bulk crystal, with five atomic planes. Its lowest layers are held at the bulk's places, and their cut bonds are capped with H. Its top was annealed with the learned potential PET-MAD-S 1.6, and r²SCAN+rVV10 then chose among several forms. For this record DFT relaxed all but the 60 held atoms of the slab's 157 (Si₄₅N₆₈H₄₃Cl), in a periodic cell of 13.16 by 13.16 Å at 120° (1.50 nm²) that is 25 Å high. The cell's sides and the held atoms' places were set beforehand, with our DFT code, another plane-wave PAW code.", "dft": "Plane-wave PAW DFT in VASP 6.6.1, with a cutoff of 500 eV, the Γ point alone, Gaussian smearing of 0.01 eV and a dipole correction. Each gas is one molecule in a box, at the same cutoff. The PAW datasets are VASP's Cl_h, F_GW_new, H_GW, N_GW_new and Si, whose projectors are applied in real space on slabs. Structures were converged on r²SCAN+rVV10's own forces, to 0.03 eV/Å unless a doubt says otherwise, by our optimiser, in which a learned potential only chooses the next point. Each energy is then a single point from a fresh start, with its total moment held at a whole number. Where a closed shell on a slab had orbitals that polarise easily, or a narrow gap, a start with opposed moments was tried too, and a triplet if that won, if the gap was narrow or, in r²SCAN+rVV10, if one atom had filled and empty levels close together. A molecule with a small gap was tried at other total moments. Other methods began from r²SCAN+rVV10's moments, and on a slab kept an open shell's total. The lowest state is given, and that search can miss a lower one. The values in HSE06-D3(BJ), rev-vdW-DF2 and RPBE are such single points on r²SCAN+rVV10's structures, and not those methods' own minima or saddles. RPBE has no dispersion term, so can put a state that dispersion binds, as it does a large adsorbed molecule, far too high. Short launches in RPBE start each run, seed its spins, and print the charges of r²SCAN+rVV10's orbitals, which they then hold still. Their energies and forces, of which VASP can warn, aren't used. HSE06's exact exchange is on VASP's coarser grid (PRECFOCK = Fast), which by an estimate puts about 1% of such cases off by 0.02 to 0.05 eV, or over 10% of a small value.", "search": "Paths were searched with the potential PET-MAD (PET-MAD-S 1.6, learned from r²SCAN without spin), with D3(BJ) added. From 1 choice of reacting atoms it relaxed 155 poses with the bonds half made, tried to climb from 5 of them to saddles, and drove the bonds from 16 other starts, and found 21 paths, repeats included. 4 of the lowest paths were then tried in DFT. The record gives one that runs downhill from the gas if there is one, and otherwise the lowest, preferring those without side reactions. Each saddle has a negative curvature in DFT, and was followed down on both sides. A lower path, or another reaction altogether, may exist. Any barrier between the gas and the path's start wasn't searched for in DFT. Beside those counts, a second search from 23 new starts, with another learned potential, offered DFT two further paths. The lowest product was also sought by a second search, from new starts. Adsorbed forms were then sought again, by 114 relaxations on PET-MAD, this time also keeping those in which a proton passes to a base. Some began on the nearby NH₂ groups, which was only tried for hydrogen halides. DFT relaxed 1 of the new forms, which gave the adsorbed complex.", "clusters": "A value “on a cluster” is the slab's in HSE06-D3(BJ), plus the named method's less HSE06-D3(BJ)'s on H9ClFN3Si2, which is cut from each structure around the reacting atoms, with H on its 7 cut bonds. A gas is its own cluster. Those runs are PySCF's, all-electron and scalar-relativistic (X2C), with density fitting and no counterpoise correction. The functionals are in x2c-TZVPPall with added diffuse functions, and the VV10 and rVV10 terms are evaluated on densities that were converged without them. CCSD(T) is on restricted Hartree–Fock orbitals in x2c-TZVPPall, with a frozen core, and without the empty natural orbitals that MP2 and HSE06 hardly fill. MP2 adds those orbitals and the step to x2c-QZVPPall with diffuse functions, without extrapolating. Whatever the cluster leaves out, such as most of a molecule's binding by dispersion, stays the hybrid's. As a test of the cut, the change from r²SCAN+rVV10 to HSE06-D3(BJ) in the barrier differs by 0.04 eV between cluster and slab, or 3% of that value. In six steps of deposition, ωB97M-V's values on a cluster lay a mean 0.07 eV (6%) from its values on the whole slab in our DFT code, mostly binding more, and 0.19 eV (25%) for one adsorption.", "zero_point_terms": "They are harmonic, from the vibrations of 9 atoms at and around the reacting bonds, with all the others held. DFT's are from central differences of 0.03 Å, which soften the turning of an X–H, so that a free H₂'s or HF's reads up to about 200i cm⁻¹. "}, "known_errors": ["Where 17 saddles from the same search were set against experiments, mostly for small molecules on silicon and metals, r²SCAN+rVV10's energy from the gas was off by 0.38 eV on average (70% of their mean size), and too low in 16. Against seven measured activation energies of eliminations from silanes, halodisilanes and germanes in the gas, r²SCAN+rVV10 with zero-point terms was off by 0.18 eV on average (8%), and missed our mark on the changes between like reactions (0.28 eV off, or about 100% of their mean size). On those molecules ωB97M-V (7%) and CCSD(T) (5%) met our marks. The highest step of one atom's removal didn't predict the measured activation energies of eight whole etches of Si and SiO₂, and missed our mark. Three of those, all by halogens or their atoms, had a stage for which no path to a stable product was found, and the other five were off by 0.8 eV on average (about 80%). These checks, and any counts of repeated searches, are from calculations in our DFT code, another code. The quickest 26 of 28 steps that were searched afresh in both codes had the same sort of outcome, though in one a search found only a part of the path. Their r²SCAN+rVV10 barriers and other energies differed by a mean 0.018 eV (under 2%), and by at most 0.05 eV but for two reaction energies (0.13 and 0.28 eV), whose searches probably found different products. The other 2 weren't compared.", "In a random 44 steps with a whole barrier, a harder search from another seed moved that by a mean 0.04 eV (3%), and lowered no highest saddle by over 0.05 eV, but in two it found only a barrier 0.3 or 0.5 eV (5 or 48%) higher. Of eight with a partial or stray path, it lowered one by 1.05 eV (75% of those barriers' mean). Of 11 with no barrier, it gave a saddle in one. ", "Energies are electronic ones, extrapolated to no smearing, with no zero-point, thermal or entropy terms and no spin–orbit coupling. They hold for this slab and coverage, and the slab's size wasn't varied for this case.", "A lower adsorbed form may still lie nearby. "], "doubts": ["The crystal's own narrow channels run straight through the slab, to its held back.", "Some of these results are doubtful; see the notes after them."], "reacting_bonds": {"mechanism_searched": "The reacting Si atom gains F, and its N gains H. The learned potential found no product in which those two stay apart, so they may keep a dative bond (···).", "site_and_mechanism": "directly", "bonds_to_form": ["Si85–F158", "N99–H159"], "bonds_to_break": ["F158–H159"], "bonds_free_to_break_or_stay": ["Si85–N99"]}, "outcome": "One saddle was found on the path.", "values": [{"quantity": "barrier", "definition": "The energy of the saddle less that of the adsorbed complex. The path itself starts 0.43 eV above the latter, and no barrier between those two was calculated.", "eV": {"r²SCAN+rVV10": 1.56, "CCSD(T) on a cluster": 1.83, "HSE06-D3(BJ)": 1.71, "rev-vdW-DF2": 1.53, "RPBE": 1.87, "ωB97M-V on a cluster": 1.71}, "agreement": "The slab's 3 methods with dispersion span 0.18 eV, or 12% of r²SCAN+rVV10's value.", "zero_point_term_to_add_eV": {"r²SCAN+rVV10": 0.03}}, {"quantity": "saddle's energy from the gas", "definition": "The energy of the saddle less that of the reactants apart. It's negative where the saddle lies below the gas's level.", "eV": {"r²SCAN+rVV10": 0.75, "CCSD(T) on a cluster": 1.07, "HSE06-D3(BJ)": 0.96, "rev-vdW-DF2": 0.76, "RPBE": 1.4, "ωB97M-V on a cluster": 0.94}, "agreement": "The slab's 3 methods with dispersion agree on the sign, and span 0.21 eV, or 28% of r²SCAN+rVV10's value. RPBE, without dispersion, has the same sign as r²SCAN+rVV10.", "zero_point_term_to_add_eV": {"r²SCAN+rVV10": 0.08}}, {"quantity": "reverse barrier", "definition": "The energy of the saddle less that of the path's end.", "eV": {"r²SCAN+rVV10": 0.57, "CCSD(T) on a cluster": 0.69, "HSE06-D3(BJ)": 0.61, "rev-vdW-DF2": 0.54, "RPBE": 0.61, "ωB97M-V on a cluster": 0.63}, "agreement": "The slab's 3 methods with dispersion span 0.07 eV, or 12% of r²SCAN+rVV10's value.", "zero_point_term_to_add_eV": {"r²SCAN+rVV10": -0.06}}, {"quantity": "adsorption energy", "definition": "The energy of the adsorbed complex less that of the reactants apart. It's negative where the gas binds, before it reacts. Only places near the reacting sites were searched.", "eV": {"r²SCAN+rVV10": -0.82, "CCSD(T) on a cluster": -0.75, "HSE06-D3(BJ)": -0.75, "rev-vdW-DF2": -0.77, "RPBE": -0.47, "ωB97M-V on a cluster": -0.77}, "agreement": "The slab's 3 methods with dispersion agree on the sign, and span 0.07 eV, or 9% of r²SCAN+rVV10's value. RPBE, without dispersion, has the same sign as r²SCAN+rVV10.", "zero_point_term_to_add_eV": {"r²SCAN+rVV10": 0.05}}, {"quantity": "reaction energy", "definition": "The energy of the path's end less that of the reactants apart. It's negative where the step releases energy. The product is the minimum in which this path ends, and may not be the lowest.", "eV": {"r²SCAN+rVV10": 0.17, "CCSD(T) on a cluster": 0.39, "HSE06-D3(BJ)": 0.35, "rev-vdW-DF2": 0.22, "RPBE": 0.78, "ωB97M-V on a cluster": 0.31}, "agreement": "The slab's 3 methods with dispersion agree on the sign, and span 0.18 eV, or 106% of r²SCAN+rVV10's value. RPBE, without dispersion, has the same sign as r²SCAN+rVV10.", "zero_point_term_to_add_eV": {"r²SCAN+rVV10": 0.14}}, {"quantity": "reaction energy to the lowest product found", "definition": "The same equation's energy, to the lowest product of a separate search over sites and conformers, which a learned potential proposed and DFT relaxed. No path to that product was calculated. This case's series take this value. Its route or site: directly. In it Si85 is bonded to F158, N79, N94, N99 and Cl157; N99 is bonded to H132, H159, Si72 and Si85; F158 is bonded to Si85; H159 is bonded to N99.", "eV": {"r²SCAN+rVV10": 0.12, "HSE06-D3(BJ)": 0.3, "rev-vdW-DF2": 0.17, "RPBE": 0.72}, "agreement": "The slab's 3 methods with dispersion agree on the sign, and span 0.18 eV, or 150% of r²SCAN+rVV10's value. RPBE, without dispersion, has the same sign as r²SCAN+rVV10."}], "rate_constants": {"about": "log₁₀ of rates in s⁻¹ over one saddle at one site, by harmonic transition-state theory. Each takes its method's energies, and r²SCAN+rVV10's quantum vibrations of the atoms that the zero-point terms cover, with those under 50 cm⁻¹ raised to that. The spread is that of the methods with dispersion. It isn't the whole error, since tunnelling, other paths, anharmonic motion and the other atoms' entropy are left out. None is given where a barrier is too low for the theory, or from a molecule that the method binds by under 3kT. They haven't been checked against measurements, and aren't rates of growth or etching.", "tables": [{"of": "From the gas over the saddle. It's for a free site and an ideal gas at 1 Torr, and holds while adsorbed molecules mostly desorb again. None is given where they would mostly fill the site.", "rates": [{"celsius": 250, "log10_per_second": {"r²SCAN+rVV10": -5.4, "CCSD(T) on a cluster": -8.5, "HSE06-D3(BJ)": -7.4, "rev-vdW-DF2": -5.5, "RPBE": -11.6, "ωB97M-V on a cluster": -7.2}, "spread_in_decades": 3.1}, {"celsius": 600, "log10_per_second": {"r²SCAN+rVV10": -2.3, "CCSD(T) on a cluster": -4.2, "HSE06-D3(BJ)": -3.5, "rev-vdW-DF2": -2.3, "RPBE": -6.0, "ωB97M-V on a cluster": -3.4}, "spread_in_decades": 1.9}]}, {"of": "From the adsorbed complex over the saddle. The molecule can desorb instead, so this doesn't rank gases by how readily they react.", "rates": [{"celsius": 25, "log10_per_second": {"r²SCAN+rVV10": -14.7, "CCSD(T) on a cluster": -19.1, "HSE06-D3(BJ)": -17.2, "rev-vdW-DF2": -14.1, "RPBE": -19.8, "ωB97M-V on a cluster": -17.2}, "spread_in_decades": 5.0}, {"celsius": 250, "log10_per_second": {"r²SCAN+rVV10": -3.0, "CCSD(T) on a cluster": -5.6, "HSE06-D3(BJ)": -4.5, "rev-vdW-DF2": -2.7, "RPBE": -6.0, "ωB97M-V on a cluster": -4.5}, "spread_in_decades": 2.9}, {"celsius": 600, "log10_per_second": {"r²SCAN+rVV10": 3.2, "CCSD(T) on a cluster": 1.6, "HSE06-D3(BJ)": 2.3, "rev-vdW-DF2": 3.4, "RPBE": 1.4, "ωB97M-V on a cluster": 2.3}, "spread_in_decades": 1.8}]}, {"of": "Backwards from the path's end over the saddle.", "rates": [{"celsius": 25, "log10_per_second": {"r²SCAN+rVV10": 4.0, "CCSD(T) on a cluster": 2.0, "HSE06-D3(BJ)": 3.4, "rev-vdW-DF2": 4.6, "RPBE": 3.3, "ωB97M-V on a cluster": 2.9}, "spread_in_decades": 2.6}, {"celsius": 250, "log10_per_second": {"r²SCAN+rVV10": 7.9, "CCSD(T) on a cluster": 6.8, "HSE06-D3(BJ)": 7.6, "rev-vdW-DF2": 8.2, "RPBE": 7.5, "ωB97M-V on a cluster": 7.3}, "spread_in_decades": 1.4}, {"celsius": 600, "log10_per_second": {"r²SCAN+rVV10": 10.0, "CCSD(T) on a cluster": 9.3, "HSE06-D3(BJ)": 9.8, "rev-vdW-DF2": 10.2, "RPBE": 9.8, "ωB97M-V on a cluster": 9.6}, "spread_in_decades": 0.9}]}]}, "states": {"about": "All of these are r²SCAN+rVV10's, unless a key names another method. An atom's number is its place in the cell, and a bonded neighbour is any atom within about 1.3 times the sum of the covalent radii, which at a saddle can be a mere contact. Energies count from the surface before the step, with any arriving gas far away. An imaginary wavenumber is from DFT's curvature along a direction that the optimiser's model gave, so its size is roughly a lower limit. Stiff vibrations are the harmonic ones above 1300 cm⁻¹, of the atoms around the reacting bonds alone. A slab's gap and edges are those of the whole thin slab at its k-points, surface states and underside included, so they aren't the material's own. Where a molecule has no bound empty level, its LUMO is a state of its box. The dipole is the whole cell's, and is positive where its positive end is on top. Bader's charges are from VASP's smooth valence density, in basins that critic2 found, and in tests lay up to 0.23 e from those of our DFT code (about 6% of Si's, and 10% of H's). ", "in_order": [{"state": "the surface before the step", "is": "a minimum", "lengths_Å": {"Si85–N99": 1.69}, "stiff_vibrations_per_cm": [3387], "bonded_neighbours_Å": {"Si85": "N99 1.69, N94 1.71, N79 1.72, Cl157 2.10", "N99": "H132 1.02, Si85 1.69, Si72 1.72"}, "bader_charges_e": {"Si85": 3.05, "N99": -2.02}, "gap_eV": {"r²SCAN+rVV10": 3.91, "HSE06-D3(BJ)": 4.36}, "band_edges_from_the_vacuum_eV": {"r²SCAN+rVV10": {"highest_filled": -4.51, "lowest_empty": -0.6}, "HSE06-D3(BJ)": {"highest_filled": -5.13, "lowest_empty": -0.77}}, "dipole_e_Å": 0.53, "angles_deg": {"Si85–N99–Si72": 127}}, {"state": "the arriving gas", "is": "a molecule of HF", "lengths_Å": {"F158–H159": 0.92}, "stiff_vibrations_per_cm": [4055], "bonded_neighbours_Å": {"F158": "H159 0.92", "H159": "F158 0.92"}, "bader_charges_e": {"F158": -0.77, "H159": 0.77}, "homo_lumo_gap_eV": {"r²SCAN+rVV10": 9.72, "HSE06-D3(BJ)": 10.73}}, {"state": "the adsorbed complex", "is": "a minimum off the path, the lowest that was found with the gas whole, which may lie at another site", "energy_eV": -0.82, "lengths_Å": {"F158–H159": 1.05, "H159–N150": 1.41, "F158–H131": 1.98}, "stiff_vibrations_per_cm": [1801, 3377], "bonded_neighbours_Å": {"H131": "N98 1.02", "N150": "H153 1.02, H156 1.03, Si93 1.77", "F158": "H159 1.05", "H159": "F158 1.05"}, "bader_charges_e": {"H131": 0.5, "N150": -1.62, "F158": -0.81, "H159": 0.68, "sum over the atoms from the gas": -0.14}, "gap_eV": {"r²SCAN+rVV10": 4.19, "HSE06-D3(BJ)": 4.72}, "dipole_e_Å": 0.16}, {"state": "the path's start", "is": "a minimum", "energy_eV": -0.39, "lengths_Å": {"Si85–F158": 4.49, "N99–H159": 3.67, "F158–H159": 0.94, "Si85–N99": 1.69}}, {"state": "the saddle", "is": "a saddle", "energy_eV": 0.75, "lengths_Å": {"Si85–F158": 2.27, "N99–H159": 1.06, "F158–H159": 1.49, "Si85–N99": 1.8}, "angles_deg": {"H159–F158–Si85": 65, "N99–Si85–F158": 68, "F158–H159–N99": 130, "Si85–N99–H159": 92}, "imaginary_wavenumber_per_cm": 317, "stiff_vibrations_per_cm": [1477, 2835, 3106], "bonded_neighbours_Å": {"Si85": "N79 1.72, N94 1.75, N99 1.80, Cl157 2.11, F158 2.27", "N99": "H132 1.04, H159 1.06, Si72 1.79, Si85 1.80", "F158": "Si85 2.27", "H159": "N99 1.06"}, "bader_charges_e": {"Si85": 3.04, "N99": -1.91, "F158": -0.82, "H159": 0.57, "sum over the atoms from the gas": -0.25}, "gap_eV": {"r²SCAN+rVV10": 3.97, "HSE06-D3(BJ)": 4.46}, "dipole_e_Å": 0.45}, {"state": "the path's end", "is": "a minimum", "energy_eV": 0.17, "lengths_Å": {"Si85–F158": 1.69, "N99–H159": 1.04, "F158–H159": 2.09, "Si85–N99": 1.85}, "stiff_vibrations_per_cm": [1657, 2988, 3111], "bonded_neighbours_Å": {"Si85": "F158 1.69, N79 1.77, N94 1.81, N99 1.85, Cl157 2.25", "N99": "H132 1.04, H159 1.04, Si72 1.79, Si85 1.85", "F158": "Si85 1.69", "H159": "N99 1.04"}, "bader_charges_e": {"Si85": 3.08, "N99": -1.84, "F158": -0.88, "H159": 0.52, "sum over the atoms from the gas": -0.36}, "gap_eV": {"r²SCAN+rVV10": 3.93, "HSE06-D3(BJ)": 4.44}, "dipole_e_Å": 0.41}]}, "structures": {"about": "Positions in Å of the reacting groups and the atoms that hold them, with the vacuum along +z. The minima and saddles are r²SCAN+rVV10's. The slab is periodic in its plane, so two bonded atoms may be printed a cell apart.", "the path's start": "Si72 -1.17 2.40 11.55; N79 1.96 1.38 11.56; Si85 1.52 2.26 12.96; N94 2.20 3.81 13.15; N99 -0.16 2.42 12.95; H132 -0.49 3.11 13.62; Cl157 2.06 1.34 14.82; F158 -0.11 -0.15 16.38; H159 0.54 0.23 15.81", "the saddle": "Si72 -1.22 2.43 11.51; N79 1.94 1.35 11.58; Si85 1.51 2.13 13.06; N94 2.15 3.75 13.10; N99 -0.24 2.55 13.01; H132 -0.46 3.39 13.56; Cl157 2.30 1.47 14.91; F158 0.20 0.36 13.63; H159 -0.51 1.67 13.53", "the path's end": "Si72 -1.23 2.45 11.50; N79 1.92 1.35 11.61; Si85 1.42 2.01 13.17; N94 2.10 3.69 13.11; N99 -0.32 2.63 13.02; H132 -0.44 3.59 13.41; Cl157 2.54 1.64 15.08; F158 0.60 0.63 13.70; H159 -0.91 2.08 13.69"}, "notes_on_the_results": {"doubts": ["The path's start lies 0.43 eV above the adsorbed complex. No path up to it was converged, so a higher saddle may lie there."]}, "run_times": ["search for the lowest product with the learned potential PET-MAD and D3(BJ), 2 runs (159 atoms): 620 to 985 s each on 16 vCPUs (AMD EPYC).", "search for the step's paths with the learned potential PET-MAD and D3(BJ) (159 atoms): 3,084 s on 16 vCPUs (AMD EPYC).", "starts for a second search with the learned potential PET-MAD and D3(BJ) (159 atoms): 671 s on 8 vCPUs (AMD EPYC).", "searches for saddles and their ends with a learned potential, and not DFT (159 atoms): 72 s on one shared H100.", "single points on a second search's paths with the learned potential PET-MAD and D3(BJ) (159 atoms): 274 s on 4 vCPUs (AMD EPYC).", "first guesses at the step's saddles with the learned potential PET-MAD and D3(BJ) (159 atoms): 696 s on 16 vCPUs (AMD EPYC).", "relaxations with a learned potential, and not DFT (159 atoms): 52 s on one shared H100.", "checks of the proposed structures with the learned potential PET-MAD and D3(BJ) (159 atoms): 40 s on 8 vCPUs (AMD EPYC).", "search for adsorbed complexes with the learned potential PET-MAD and D3(BJ) (159 atoms): 713 s on 16 vCPUs (Intel Xeon).", "single points of a molecule or a capped cluster in HSE06-D3(BJ), ωB97M-V, r²SCAN+rVV10, in a triple-zeta basis, in PySCF, 5 runs (2 to 16 atoms): 10 to 139 s each on 8 vCPUs (AMD EPYC).", "CCSD(T) of a molecule or a capped cluster in a triple-zeta basis, with MP2 in a quadruple-zeta one, in PySCF, 2 runs (2 to 14 atoms): 10 to 112 s each on 8 vCPUs (AMD EPYC).", "CCSD(T) of a molecule or a capped cluster in a triple-zeta basis, with MP2 in a quadruple-zeta one, in PySCF, 3 runs (16 atoms): 208 to 362 s each on 16 vCPUs (AMD EPYC, Intel Xeon)."]}